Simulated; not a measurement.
{"formula": "Al2SnO5", "space_group": "Cmcm", "property": "dielectric response", "method": {"name": "r²SCAN perturbation theory, at 0 K", "program": "dft", "known_error": "In our tests against measurements, in r²SCAN, electronic permittivities of main-group and closed-shell compounds were typically 4% too high (65 crystals), and static ones under 20 were 4% off (85, mostly measured at room temperature)."}, "notes": ["The indices and the reflectance, at normal incidence, hold well below the gap and above the vibrations, and the polarisability is by Clausius and Mossotti's relation. A single permittivity is a mean over directions, and the single index and the reflectance follow from the mean electronic permittivity. The principal indices are listed lowest first, and the birefringence is their spread.", "Tensors have x along a and y in the plane of a and b, and a Born tensor is that of the atom at its site's listed position, with a row for each direction of the field. An element's sites are numbered in the structure's order.", "The listed frequencies are harmonic, at Γ and transverse, with each degenerate set given once. Stability away from Γ wasn't calculated.", "The values leave out spin–orbit coupling.", "The remaining notes are on the crystal's structure and ground state.", "The gap in r²SCAN is typically 20 to 30% too narrow, by our tests."], "values": {"static_permittivity": 15.7, "electronic_permittivity": 3.25, "ionic_permittivity": 12.4, "refractive_index": 1.8, "principal_refractive_indices": [1.766, 1.777, 1.863], "birefringence": 0.097, "reflectance_below_the_gap": 0.082, "electronic_polarisability_Å3_per_formula_unit": 8.95, "static_permittivity_tensor": [[7.87, 0, 0], [0, 7.42, 0], [0, 0, 31.7]], "electronic_permittivity_tensor": [[3.16, 0, 0], [0, 3.12, 0], [0, 0, 3.47]], "born_charges_e": [{"site": "Al", "mean": 3.01, "tensor": [[2.83, 0, 0], [0, 3.09, 0.08], [0, -0.08, 3.11]]}, {"site": "Sn", "mean": 3.89, "tensor": [[3.84, 0, 0], [0, 3.48, 0], [0, 0, 4.34]]}, {"site": "O1", "mean": -2.04, "tensor": [[-2.55, 0, 0], [0, -1.4, 0], [0, 0, -2.16]]}, {"site": "O2", "mean": -1.93, "tensor": [[-1.2, 0, 0], [0, -2.43, -0.29], [0, -0.32, -2.17]]}, {"site": "O3", "mean": -2.0, "tensor": [[-2.27, 0, 0], [0, -1.71, 0.18], [0, 0.03, -2.03]]}], "infrared_active_frequencies_cm-1": [125, 200, 201, 238, 299, 329, 337, 394, 425, 448, 537, 550, 566, 569, 700, 733, 753, 832], "permittivity_that_each_adds": [5.88, 2.85, 0.27, 0.01, 0.07, 0.33, 0.05, 0.01, 0.02, 0.9, 0.03, 0.21, 0.94, 0.48, 0.13, 0.03, 0.09, 0.09], "other_optical_frequencies_cm-1": [127, 146, 161, 185, 191, 218, 271, 288, 324, 334, 335, 394, 402, 422, 429, 487, 513, 525, 539, 591, 600, 629, 648, 699, 755, 878, 880], "highest_polar_longitudinal_frequency_cm-1": 917}, "structure": {"cell": {"a": 3.637, "b": 9.571, "c": 10.057}, "sites": [["Al", "8f", 0, 0.1361, 0.0528], ["Sn", "4c", 0, 0.8133, 0.25], ["O", "4c", 0, 0.2226, 0.25], ["O", "8f", 0, 0.0435, 0.6097], ["O", "8f", 0, 0.3102, 0.5659]], "relaxed_in": "r²SCAN", "starting_structure": "a calculated one from the Alexandria database"}, "ground_state": {"method": "r²SCAN", "program": "dft", "energy_above_hull_meV_per_atom": 98, "magnetic_order": "none"}, "notes_on_the_results": {"notes": ["Of the 12.4 that the ions add to the mean permittivity, 5.88 comes from the vibration at 125 cm⁻¹ (kinetic energy 71% O and 28% Al) and 2.85 from that at 200 cm⁻¹ (59% O, 25% Al and 15% Sn). The polar vibrations' mean frequency, weighted by what each adds and taken over inverse squares, is 162 cm⁻¹.", "The lowest optical vibration's kinetic energy is 71% O and 28% Al, and the highest one's 96% O.", "The structure's symmetry forbids piezoelectricity."]}, "run_times": {"this_property": ["r²SCAN DFPT Γ-point phonons, permittivity and Born charges with their ground state (16 atoms, 80 k-points, further k-points of its own for the field's response): 5 s on one H100 GPU."]}}